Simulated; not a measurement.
{"formula": "LaNbO4", "space_group": "I4_1/amd", "property": "Bader charges", "method": {"name": "r²SCAN, with Bader's analysis of the density", "program": "our DFT code", "known_error": "In our tests on over 100 crystals, our DFT code's and VASP's mean charges of an element differed by 0.01 e in the median, and by about 0.3 e at most, in perchlorates, where our DFT code's match a calculation with all the electrons."}, "notes": ["A Bader charge is not an oxidation state: in a salt it's usually smaller, and in an alloy it also counts how the atoms share the space.", "Our own script averages the atoms' charges, and gives any maximum of the density on a bond between two like atoms of a non-metal or metalloid to those atoms.", "The remaining notes are on the crystal's structure and ground state.", "In a wide-gap oxide of Ti, V, Nb, Ta, Mo or W, the gap in r²SCAN is typically 0 to 15% below the measured edge of absorption, by our tests."], "caution": "The crystal's structure or ground state is in some doubt; see the notes after the results.", "structure": {"origin_choice": 2, "cell": {"a": 7.589, "c": 6.881}, "sites": [["La", "4a", 0, 0.75, 0.125], ["Nb", "4b", 0, 0.25, 0.375], ["O", "16h", 0, 0.0657, 0.1996]], "relaxed_in": "r²SCAN", "starting_structure": "a calculated one from the Alexandria database"}, "values": {"mean_charges_e": {"La": 2.26, "Nb": 2.67, "O": -1.23}, "mean_basin_volumes_Å3": {"La": 18.1, "Nb": 11.8, "O": 17.3}}, "ground_state": {"method": "r²SCAN", "program": "our DFT code", "energy_above_hull_meV_per_atom": 77, "magnetic_order": "none"}, "notes_on_the_results": {"notes": ["The remaining notes are on the crystal's structure and ground state.", "The crystal lies 77 meV per atom above another structure of this formula, a measured one (COD 1525401) in space group C2/c."]}, "run_times": {"this_property": ["Our DFT code, r²SCAN single point with Bader charges (12 atoms, 192 k-points): 9 s on 4 vCPUs (AMD EPYC)."]}}